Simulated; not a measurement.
{"formula": "V6CoPt", "space_group": "Pm-3", "property": "optical response and colour of a metal", "method": {"name": "r²SCAN", "program": "dft", "known_error": "In our tests on 21 metals, its reflectance near 633 nm missed the measured one by 4 percentage points in the median, but by 19 to 28 in copper, TiN and AuAl₂, and in an earlier test by 38 in VN."}, "notes": ["The spectrum is that of independent particles, without local fields or spin–orbit coupling. The free electrons' damping isn't calculated, but taken as 0.1 eV. The transitions between bands are smeared by 0.1 eV, and their lifetimes, which would smooth peaks and dips, are left out.", "A reflectance is a flat surface's at normal incidence, and the colour is that of its mirror reflection in daylight. They and ε are means over polarisations. The film is free-standing and has that mean ε, and the sunlight is AM1.5G. The sphere is far smaller than the wavelength, and a value for a range is a mean over photon energy.", "These are the figures of the magnetic order that is given, and can change much with that order. The plasma energy and colour can be far off if the moments are false.", "The lowest plasmon is taken as the first energy at which ε₁ rises through zero with an ε₂ under 2, or under 5 if that zero is sharp. The strongest peak of energy loss can lie far higher. Over 8 eV ε₁ often grazes zero, so the plasmon can be many eV wide, and another zero could have counted. Its energy hasn't been tested against measurement.", "The remaining notes are on the crystal's structure and ground state.", "r²SCAN puts the magnetic metals Cr, Fe and Co too low in energy beside many of their compounds, so one that has been made can seem unstable, most of all where that element is among its competing phases.", "r²SCAN can give a metal moments that are too large, or that the real one lacks, and can choose the wrong order."], "caution": "The crystal's structure or ground state is in some doubt; see the notes after the results.", "structure": {"cell": {"a": 4.71}, "sites": [["V", "6f", 0.244, 0, 0.5], ["Co", "1a", 0, 0, 0], ["Pt", "1b", 0.5, 0.5, 0.5]], "relaxed_in": "r²SCAN", "starting_structure": "a calculated one from the Open Quantum Materials Database"}, "values": {"unscreened_plasma_energy_of_free_electrons_eV": 3.22, "lowest_plasmon_eV": 11.68, "interband_onset_eV": null, "reflectance_percent": {"450 nm": 62, "550 nm": 67, "633 nm": 71, "650 nm": 70}, "permittivity_at_633_nm": {"ε1": -14, "ε2": 43}, "interband_ε2": {"0.5 eV": 99, "0.75 eV": 81, "1 eV": 60, "1.25 eV": 62, "1.5 eV": 57, "2 eV": 41, "3 eV": 18, "5 eV": 8.5}, "plasmonic_quality_−ε1/ε2_at_633_nm": 0.33, "colour_CIELAB": {"L*": 86, "a*": 1, "b*": 5, "C*": 6}, "sunlight_absorbed_by_an_opaque_piece_percent": 32, "daylight_through_a_10_nm_film_percent": 13, "absorption_of_a_small_sphere_in_water_um2_per_um3": {"400 to 700 nm": 10, "700 to 1350 nm": 2.5}, "mean_interband_ε2_from_800_to_2500_nm": 69}, "ground_state": {"method": "r²SCAN", "program": "dft", "energy_above_hull_meV_per_atom": 20, "magnetic_order": "ferromagnetic", "kind_of_order_is_decided_in_this_method": false}, "notes_on_the_results": {"notes": ["The mean ε₁ first rises through zero at 0.46 eV, but with an ε₂ of 115 that is too damped to count as a plasmon. The lowest zero that is sharp, or has little loss, is the plasmon at 11.68 eV.", "The mean ε₂ of the transitions between bands is already over 1 at 0.3 eV, the lowest energy that is looked at, so no onset is given. A clear window, in which it stays under 1 just above the plasmon, is looked for only where the plasmon lies under 5 eV.", "The absorption of a small sphere of it in water has no strong, clear peak between 0.5 and 5 eV, but rises to 55 μm² per μm³ by 5 eV. The sphere's plasmon needs ε₁ near −3.5 and a small ε₂.", "The remaining notes are on the crystal's structure and ground state.", "The magnetic order is undecided, since the lowest states are too close to rank with confidence."]}, "run_times": {"this_property": ["r²SCAN single point with independent-particle optics (8 atoms, 864 k-points, 74 empty bands, spin-polarised): 16 min on 4 vCPUs (AMD EPYC)."]}}